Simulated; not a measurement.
{"series": "OH on the dangling bonds in a stack of Al₂O₃ on In₀.₅Ga₀.₅As(110)", "what_changes": "the site", "about": "These values are gathered from the members' own records, and the series may have further members that aren't given here. A pair of members is compared in the methods that have both. The methods disagree on it if two put it in opposite orders, each by more than any stated margin, and it's otherwise too close to tell if one is within that margin. Signs are counted likewise. A percentage is null where the mean size is within the margin. Agreement between methods doesn't show that they're right.", "quantities": [{"quantity": "the binding energy against the free atoms or radicals, in eV, with the Fermi level at mid-gap in In₀.₅Ga₀.₅As", "methods_and_checks": ["Plane-wave PAW DFT, with waves that fade out about a cutoff of 510 eV and end at 561, the one k-point (¼, ¼, ¼) and 0.01 eV of Gaussian smearing. The meta-GGA r²SCAN and the screened hybrid HSE06 each relaxed all the atoms, at a fixed lattice. The learned potential PET-MAD proposed the forms. Each defect is in its lowest held charge, and a group such as OH is whole unless a note says otherwise. A layer's band edges are calculated apart, in the same functional on a k-mesh, and lined up by the potential at its inner atoms. They are the bulk material's, and lack a thin layer's confinement, though a monolayer's are those of the lone sheet. A crystal's have r²SCAN's shift from spin–orbit coupling, which nothing else has, and a glass's lie in the tails of its bands. Against 10 measured activation energies of H₂'s reaction with dangling bonds and of the H's loss, with zero-point terms, HSE06 was 0.35 eV off on average (16% of their size). That missed our marks, but beat predicting no change between like cases. The others' mean misses were: HISS 0.36 eV (17%), r²SCAN 0.39 eV (18%). At the Si and Ge of a channel, its barriers counted from H₂ in the gas were on average 0.33 eV too low (21%), and its energies to free an H atom 0.48 eV too high (18%). Some of the measured barriers count from H₂ dissolved in the oxide, which could move that first error by 0.1 eV (6%) either way. Those are all in Si, SiGe, SiC or SiO₂, and no other material's, passivant's or step's energy was checked. r²SCAN's anharmonic X–H stretches were on average 2.6% from 12 measured ones, some of them on free surfaces. That failed our check, as it did no better between like cases than predicting no change. Against 10 measured levels of dangling bonds at Si and SiC under SiO₂, HSE06 was 0.58 eV off on average (28% of the gap). That failed our check, as it did no better between like cases than predicting no change. On Si its +1/0 levels were on average 0.31 eV too low (28%), and its 0/−1 levels 0.13 eV too high (12%). On SiC those of a C adatom over a second-layer C, which may not be the measured centre, were 2.01 eV too high (62%). Against 46 measured levels of main-group defects in bulk crystals, placed in the middle of such stacks' channels, HSE06 gave a value for 43, and was 0.13 eV off on average (7% of the gap). That missed our marks, but beat predicting no change between like cases. Against 24 measured levels of transition metals placed likewise, HSE06 was 0.18 eV off on average (13% of the gap). That passed our check. Against 9 measured levels in insulators, which are less surely assigned, HSE06 gave a value for 7, and was 0.54 eV off on average (8% of the insulator's calculated gap), mostly too low. That missed our marks, but beat predicting no change between like cases. Against 36 measured valence offsets at insulators, HSE06 was 0.73 eV off on average (36% of their size), mostly too low. That missed our marks, but beat predicting no change between like cases. HSE06's isotropic hyperfine couplings were a median of 22% from 9 measured ones. That missed our marks, but beat predicting no change between like cases. For Al₂O₃ on In₀.₅Ga₀.₅As(110), the HSE06 barrier for holes from In₀.₅Ga₀.₅As into amorphous Al₂O₃, as a mean over its interfaces, is 1.04 eV (39%) over one laboratory's measurement. For Al₂O₃ on In₀.₅Ga₀.₅As(110), the HSE06 barrier for electrons from the valence edge of In₀.₅Ga₀.₅As into amorphous Al₂O₃, as a mean over its interfaces, is 1.63 eV (48%) under the median of 2 laboratories' measurements. On Al₂O₃ on In₀.₅Ga₀.₅As(110): Its faces' As was allowed to bond to the film's metal but not to O, which sets a large dipole. Six As and two Ga atoms there are threefold. In HSE06 the film's bands, and probably its defects' levels with them, lie 1.5 eV lower against the channel than on a cation-terminated (001) face, and the barrier for electrons is 1.2 eV in place of 2.8. Measured barriers are nearer the latter."], "members": [{"member": "a dangling bond on As, backed by two Ga and one In, at H112, 0.6 Å into the In₀.₅Ga₀.₅As from interface 1, the upper (110) face of In₀.₅Ga₀.₅As under Al₂O₃", "note": "At mid-gap HSE06 has the charge −1 when bare, and −2 with the passivant. The stack was built round an H atom at this site, so a larger passivant may have less room than one that was there as the insulator grew. In HSE06 the passivant isn't only a cap, as it also bonds to other atoms: in charge 0, Al250. Such a charge's energies aren't those of one bond. In HSE06's charge −1 the passivant has left the defect's own atoms, and bonds to Al173 and Al250. In HSE06's charge −2 the passivant has left the defect's own atoms, and bonds to Al173 and Al250. Bare: In HSE06's charge 0 and −1 every held start rebonded, so that the defect left the site at which it was made, or spread into the glass. With the passivant: In HSE06's charge −1 and −2 every held start rebonded, so that the defect left the site at which it was made, or spread into the glass. A level to a charge that stayed includes that rearrangement, which needn't be undone when the carrier returns. With the passivant: In r²SCAN charge 0 lies 0.44 eV lower, by its relaxation alone, once the defect has moved to a site nearby, which isn't counted here.", "HSE06": 3.34, "HISS": 3.5, "r²SCAN": 3.6}, {"member": "a dangling bond on As, backed by two Ga and one In, at H120, 1.0 Å into the In₀.₅Ga₀.₅As from interface 2, the lower (110) face of In₀.₅Ga₀.₅As under Al₂O₃", "note": "At mid-gap HSE06 has the charge −1 when bare, and 0 with the passivant. The stack was built round an H atom at this site, so a larger passivant may have less room than one that was there as the insulator grew. In HSE06 the passivant isn't only a cap, as it also bonds to other atoms: in charge 0, −1 and −2, Ga8. Such a charge's energies aren't those of one bond.", "HSE06": 2.1, "HISS": 2.16, "r²SCAN": 2.15}, {"member": "a dangling bond on Ga, backed by three As, at H110, 1.1 Å into the In₀.₅Ga₀.₅As from interface 1, the upper (110) face of In₀.₅Ga₀.₅As under Al₂O₃", "note": "At mid-gap HSE06 has the charge +1 when bare, and 0 with the passivant. The stack was built round an H atom at this site, so a larger passivant may have less room than one that was there as the insulator grew. In HSE06 the passivant isn't only a cap, as it also bonds to other atoms: in charge 0, Al210. Such a charge's energies aren't those of one bond.", "HSE06": 3.81, "HISS": 3.95, "r²SCAN": 4.11}, {"member": "a dangling bond on Ga, backed by three As, at H118, 0.8 Å into the In₀.₅Ga₀.₅As from interface 2, the lower (110) face of In₀.₅Ga₀.₅As under Al₂O₃", "note": "At mid-gap HSE06 has the charge +1 when bare, and 0 with the passivant. The stack was built round an H atom at this site, so a larger passivant may have less room than one that was there as the insulator grew. In HSE06 the passivant isn't only a cap, as it also bonds to other atoms: in charge 0, Al255. Such a charge's energies aren't those of one bond. ", "HSE06": 4.27, "HISS": 4.31, "r²SCAN": 4.57}], "agreement": {"margin": 0.05, "all methods": {"on_each_member's_sign": {"agree": 4, "disagree": 0}, "on_each_pair's_order": {"agree": 6, "disagree": 0}}, "HISS against HSE06": {"on_each_member's_sign": {"agree": 4, "disagree": 0}, "on_each_pair's_order": {"agree": 6, "disagree": 0}, "mean_difference": 0.1, "mean_absolute_difference_as_percent_of_the_mean_size": 3.0, "mean_absolute_difference_in_changes_between_members_as_percent_of_their_mean_size": 6.3}, "r²SCAN against HSE06": {"on_each_member's_sign": {"agree": 4, "disagree": 0}, "on_each_pair's_order": {"agree": 6, "disagree": 0}, "mean_difference": 0.228, "mean_absolute_difference_as_percent_of_the_mean_size": 6.7, "mean_absolute_difference_in_changes_between_members_as_percent_of_their_mean_size": 11.3}}}, {"quantity": "the energy that passivation takes up, in eV, with atoms exchanged with their elements and the Fermi level at mid-gap in In₀.₅Ga₀.₅As", "methods_and_checks": ["Plane-wave PAW DFT, with waves that fade out about a cutoff of 510 eV and end at 561, the one k-point (¼, ¼, ¼) and 0.01 eV of Gaussian smearing. The meta-GGA r²SCAN and the screened hybrid HSE06 each relaxed all the atoms, at a fixed lattice. The learned potential PET-MAD proposed the forms. Each defect is in its lowest held charge, and a group such as OH is whole unless a note says otherwise. A layer's band edges are calculated apart, in the same functional on a k-mesh, and lined up by the potential at its inner atoms. They are the bulk material's, and lack a thin layer's confinement, though a monolayer's are those of the lone sheet. A crystal's have r²SCAN's shift from spin–orbit coupling, which nothing else has, and a glass's lie in the tails of its bands. Against 10 measured activation energies of H₂'s reaction with dangling bonds and of the H's loss, with zero-point terms, HSE06 was 0.35 eV off on average (16% of their size). That missed our marks, but beat predicting no change between like cases. The others' mean misses were: HISS 0.36 eV (17%), r²SCAN 0.39 eV (18%). At the Si and Ge of a channel, its barriers counted from H₂ in the gas were on average 0.33 eV too low (21%), and its energies to free an H atom 0.48 eV too high (18%). Some of the measured barriers count from H₂ dissolved in the oxide, which could move that first error by 0.1 eV (6%) either way. Those are all in Si, SiGe, SiC or SiO₂, and no other material's, passivant's or step's energy was checked. r²SCAN's anharmonic X–H stretches were on average 2.6% from 12 measured ones, some of them on free surfaces. That failed our check, as it did no better between like cases than predicting no change. Against 10 measured levels of dangling bonds at Si and SiC under SiO₂, HSE06 was 0.58 eV off on average (28% of the gap). That failed our check, as it did no better between like cases than predicting no change. On Si its +1/0 levels were on average 0.31 eV too low (28%), and its 0/−1 levels 0.13 eV too high (12%). On SiC those of a C adatom over a second-layer C, which may not be the measured centre, were 2.01 eV too high (62%). Against 46 measured levels of main-group defects in bulk crystals, placed in the middle of such stacks' channels, HSE06 gave a value for 43, and was 0.13 eV off on average (7% of the gap). That missed our marks, but beat predicting no change between like cases. Against 24 measured levels of transition metals placed likewise, HSE06 was 0.18 eV off on average (13% of the gap). That passed our check. Against 9 measured levels in insulators, which are less surely assigned, HSE06 gave a value for 7, and was 0.54 eV off on average (8% of the insulator's calculated gap), mostly too low. That missed our marks, but beat predicting no change between like cases. Against 36 measured valence offsets at insulators, HSE06 was 0.73 eV off on average (36% of their size), mostly too low. That missed our marks, but beat predicting no change between like cases. HSE06's isotropic hyperfine couplings were a median of 22% from 9 measured ones. That missed our marks, but beat predicting no change between like cases. For Al₂O₃ on In₀.₅Ga₀.₅As(110), the HSE06 barrier for holes from In₀.₅Ga₀.₅As into amorphous Al₂O₃, as a mean over its interfaces, is 1.04 eV (39%) over one laboratory's measurement. For Al₂O₃ on In₀.₅Ga₀.₅As(110), the HSE06 barrier for electrons from the valence edge of In₀.₅Ga₀.₅As into amorphous Al₂O₃, as a mean over its interfaces, is 1.63 eV (48%) under the median of 2 laboratories' measurements. On Al₂O₃ on In₀.₅Ga₀.₅As(110): Its faces' As was allowed to bond to the film's metal but not to O, which sets a large dipole. Six As and two Ga atoms there are threefold. In HSE06 the film's bands, and probably its defects' levels with them, lie 1.5 eV lower against the channel than on a cation-terminated (001) face, and the barrier for electrons is 1.2 eV in place of 2.8. Measured barriers are nearer the latter."], "members": [{"member": "a dangling bond on As, backed by two Ga and one In, at H112, 0.6 Å into the In₀.₅Ga₀.₅As from interface 1, the upper (110) face of In₀.₅Ga₀.₅As under Al₂O₃", "note": "At mid-gap HSE06 has the charge −1 when bare, and −2 with the passivant. The stack was built round an H atom at this site, so a larger passivant may have less room than one that was there as the insulator grew. In HSE06 the passivant isn't only a cap, as it also bonds to other atoms: in charge 0, Al250. Such a charge's energies aren't those of one bond. In HSE06's charge −1 the passivant has left the defect's own atoms, and bonds to Al173 and Al250. In HSE06's charge −2 the passivant has left the defect's own atoms, and bonds to Al173 and Al250. Bare: In HSE06's charge 0 and −1 every held start rebonded, so that the defect left the site at which it was made, or spread into the glass. With the passivant: In HSE06's charge −1 and −2 every held start rebonded, so that the defect left the site at which it was made, or spread into the glass. A level to a charge that stayed includes that rearrangement, which needn't be undone when the carrier returns. With the passivant: In r²SCAN charge 0 lies 0.44 eV lower, by its relaxation alone, once the defect has moved to a site nearby, which isn't counted here.", "HSE06": -2.95, "HISS": -3.27, "r²SCAN": -3.15}, {"member": "a dangling bond on As, backed by two Ga and one In, at H120, 1.0 Å into the In₀.₅Ga₀.₅As from interface 2, the lower (110) face of In₀.₅Ga₀.₅As under Al₂O₃", "note": "At mid-gap HSE06 has the charge −1 when bare, and 0 with the passivant. The stack was built round an H atom at this site, so a larger passivant may have less room than one that was there as the insulator grew. In HSE06 the passivant isn't only a cap, as it also bonds to other atoms: in charge 0, −1 and −2, Ga8. Such a charge's energies aren't those of one bond.", "HSE06": -1.71, "HISS": -1.93, "r²SCAN": -1.7}, {"member": "a dangling bond on Ga, backed by three As, at H110, 1.1 Å into the In₀.₅Ga₀.₅As from interface 1, the upper (110) face of In₀.₅Ga₀.₅As under Al₂O₃", "note": "At mid-gap HSE06 has the charge +1 when bare, and 0 with the passivant. The stack was built round an H atom at this site, so a larger passivant may have less room than one that was there as the insulator grew. In HSE06 the passivant isn't only a cap, as it also bonds to other atoms: in charge 0, Al210. Such a charge's energies aren't those of one bond.", "HSE06": -3.42, "HISS": -3.72, "r²SCAN": -3.66}, {"member": "a dangling bond on Ga, backed by three As, at H118, 0.8 Å into the In₀.₅Ga₀.₅As from interface 2, the lower (110) face of In₀.₅Ga₀.₅As under Al₂O₃", "note": "At mid-gap HSE06 has the charge +1 when bare, and 0 with the passivant. The stack was built round an H atom at this site, so a larger passivant may have less room than one that was there as the insulator grew. In HSE06 the passivant isn't only a cap, as it also bonds to other atoms: in charge 0, Al255. Such a charge's energies aren't those of one bond. ", "HSE06": -3.88, "HISS": -4.08, "r²SCAN": -4.12}], "agreement": {"margin": 0.05, "all methods": {"on_each_member's_sign": {"agree": 4, "disagree": 0}, "on_each_pair's_order": {"agree": 6, "disagree": 0}}, "HISS against HSE06": {"on_each_member's_sign": {"agree": 4, "disagree": 0}, "on_each_pair's_order": {"agree": 6, "disagree": 0}, "mean_difference": -0.26, "mean_absolute_difference_as_percent_of_the_mean_size": 8.7, "mean_absolute_difference_in_changes_between_members_as_percent_of_their_mean_size": 6.3}, "r²SCAN against HSE06": {"on_each_member's_sign": {"agree": 4, "disagree": 0}, "on_each_pair's_order": {"agree": 6, "disagree": 0}, "mean_difference": -0.168, "mean_absolute_difference_as_percent_of_the_mean_size": 5.8, "mean_absolute_difference_in_changes_between_members_as_percent_of_their_mean_size": 11.3}}}, {"quantity": "the level 0/−1 with the passivant, in eV over the valence edge of In₀.₅Ga₀.₅As", "methods_and_checks": ["Plane-wave PAW DFT, with waves that fade out about a cutoff of 510 eV and end at 561, the one k-point (¼, ¼, ¼) and 0.01 eV of Gaussian smearing. The meta-GGA r²SCAN and the screened hybrid HSE06 each relaxed all the atoms, at a fixed lattice. The learned potential PET-MAD proposed the forms. Each defect is in its lowest held charge, and a group such as OH is whole unless a note says otherwise. A layer's band edges are calculated apart, in the same functional on a k-mesh, and lined up by the potential at its inner atoms. They are the bulk material's, and lack a thin layer's confinement, though a monolayer's are those of the lone sheet. A crystal's have r²SCAN's shift from spin–orbit coupling, which nothing else has, and a glass's lie in the tails of its bands. Against 10 measured activation energies of H₂'s reaction with dangling bonds and of the H's loss, with zero-point terms, HSE06 was 0.35 eV off on average (16% of their size). That missed our marks, but beat predicting no change between like cases. The others' mean misses were: HISS 0.36 eV (17%), r²SCAN 0.39 eV (18%). At the Si and Ge of a channel, its barriers counted from H₂ in the gas were on average 0.33 eV too low (21%), and its energies to free an H atom 0.48 eV too high (18%). Some of the measured barriers count from H₂ dissolved in the oxide, which could move that first error by 0.1 eV (6%) either way. Those are all in Si, SiGe, SiC or SiO₂, and no other material's, passivant's or step's energy was checked. r²SCAN's anharmonic X–H stretches were on average 2.6% from 12 measured ones, some of them on free surfaces. That failed our check, as it did no better between like cases than predicting no change. Against 10 measured levels of dangling bonds at Si and SiC under SiO₂, HSE06 was 0.58 eV off on average (28% of the gap). That failed our check, as it did no better between like cases than predicting no change. On Si its +1/0 levels were on average 0.31 eV too low (28%), and its 0/−1 levels 0.13 eV too high (12%). On SiC those of a C adatom over a second-layer C, which may not be the measured centre, were 2.01 eV too high (62%). Against 46 measured levels of main-group defects in bulk crystals, placed in the middle of such stacks' channels, HSE06 gave a value for 43, and was 0.13 eV off on average (7% of the gap). That missed our marks, but beat predicting no change between like cases. Against 24 measured levels of transition metals placed likewise, HSE06 was 0.18 eV off on average (13% of the gap). That passed our check. Against 9 measured levels in insulators, which are less surely assigned, HSE06 gave a value for 7, and was 0.54 eV off on average (8% of the insulator's calculated gap), mostly too low. That missed our marks, but beat predicting no change between like cases. Against 36 measured valence offsets at insulators, HSE06 was 0.73 eV off on average (36% of their size), mostly too low. That missed our marks, but beat predicting no change between like cases. HSE06's isotropic hyperfine couplings were a median of 22% from 9 measured ones. That missed our marks, but beat predicting no change between like cases. For Al₂O₃ on In₀.₅Ga₀.₅As(110), the HSE06 barrier for holes from In₀.₅Ga₀.₅As into amorphous Al₂O₃, as a mean over its interfaces, is 1.04 eV (39%) over one laboratory's measurement. For Al₂O₃ on In₀.₅Ga₀.₅As(110), the HSE06 barrier for electrons from the valence edge of In₀.₅Ga₀.₅As into amorphous Al₂O₃, as a mean over its interfaces, is 1.63 eV (48%) under the median of 2 laboratories' measurements. On Al₂O₃ on In₀.₅Ga₀.₅As(110): Its faces' As was allowed to bond to the film's metal but not to O, which sets a large dipole. Six As and two Ga atoms there are threefold. In HSE06 the film's bands, and probably its defects' levels with them, lie 1.5 eV lower against the channel than on a cation-terminated (001) face, and the barrier for electrons is 1.2 eV in place of 2.8. Measured barriers are nearer the latter."], "members": [{"member": "a dangling bond on As, backed by two Ga and one In, at H112, 0.6 Å into the In₀.₅Ga₀.₅As from interface 1, the upper (110) face of In₀.₅Ga₀.₅As under Al₂O₃", "note": "The stack was built round an H atom at this site, so a larger passivant may have less room than one that was there as the insulator grew. In HSE06 the passivant isn't only a cap, as it also bonds to other atoms: in charge 0, Al250. Such a charge's energies aren't those of one bond. In HSE06's charge −1 the passivant has left the defect's own atoms, and bonds to Al173 and Al250. In HSE06's charge −2 the passivant has left the defect's own atoms, and bonds to Al173 and Al250. Bare: In HSE06's charge 0 and −1 every held start rebonded, so that the defect left the site at which it was made, or spread into the glass. With the passivant: In HSE06's charge −1 and −2 every held start rebonded, so that the defect left the site at which it was made, or spread into the glass. A level to a charge that stayed includes that rearrangement, which needn't be undone when the carrier returns. With the passivant: In r²SCAN charge 0 lies 0.44 eV lower, by its relaxation alone, once the defect has moved to a site nearby, which isn't counted here.", "HSE06": -0.21, "HISS": -0.14, "TASK": -0.57, "r²SCAN": -0.55}, {"member": "a dangling bond on As, backed by two Ga and one In, at H120, 1.0 Å into the In₀.₅Ga₀.₅As from interface 2, the lower (110) face of In₀.₅Ga₀.₅As under Al₂O₃", "note": "In HSE06 these two charges are never the lowest together. The stack was built round an H atom at this site, so a larger passivant may have less room than one that was there as the insulator grew. In HSE06 the passivant isn't only a cap, as it also bonds to other atoms: in charge 0, −1 and −2, Ga8. Such a charge's energies aren't those of one bond.", "HSE06": 1.33, "HISS": 1.51, "TASK": 1.31, "r²SCAN": 1.04}], "agreement": {"margin": 0.05, "HISS against HSE06": {"on_each_member's_sign": {"agree": 2, "disagree": 0}, "on_each_pair's_order": {"agree": 1, "disagree": 0}, "mean_difference": 0.125, "mean_absolute_difference_as_percent_of_the_mean_size": 16.2, "mean_absolute_difference_in_changes_between_members_as_percent_of_their_mean_size": 7.1}, "TASK against HSE06": {"on_each_member's_sign": {"agree": 2, "disagree": 0}, "on_each_pair's_order": {"agree": 1, "disagree": 0}, "mean_difference": -0.19, "mean_absolute_difference_as_percent_of_the_mean_size": 24.7, "mean_absolute_difference_in_changes_between_members_as_percent_of_their_mean_size": 22.1}, "r²SCAN against HSE06": {"on_each_member's_sign": {"agree": 2, "disagree": 0}, "on_each_pair's_order": {"agree": 1, "disagree": 0}, "mean_difference": -0.315, "mean_absolute_difference_as_percent_of_the_mean_size": 40.9, "mean_absolute_difference_in_changes_between_members_as_percent_of_their_mean_size": 3.2}}}, {"quantity": "the level −1/−2 with the passivant, in eV over the valence edge of In₀.₅Ga₀.₅As", "methods_and_checks": ["Plane-wave PAW DFT, with waves that fade out about a cutoff of 510 eV and end at 561, the one k-point (¼, ¼, ¼) and 0.01 eV of Gaussian smearing. The meta-GGA r²SCAN and the screened hybrid HSE06 each relaxed all the atoms, at a fixed lattice. The learned potential PET-MAD proposed the forms. Each defect is in its lowest held charge, and a group such as OH is whole unless a note says otherwise. A layer's band edges are calculated apart, in the same functional on a k-mesh, and lined up by the potential at its inner atoms. They are the bulk material's, and lack a thin layer's confinement, though a monolayer's are those of the lone sheet. A crystal's have r²SCAN's shift from spin–orbit coupling, which nothing else has, and a glass's lie in the tails of its bands. Against 10 measured activation energies of H₂'s reaction with dangling bonds and of the H's loss, with zero-point terms, HSE06 was 0.35 eV off on average (16% of their size). That missed our marks, but beat predicting no change between like cases. The others' mean misses were: HISS 0.36 eV (17%), r²SCAN 0.39 eV (18%). At the Si and Ge of a channel, its barriers counted from H₂ in the gas were on average 0.33 eV too low (21%), and its energies to free an H atom 0.48 eV too high (18%). Some of the measured barriers count from H₂ dissolved in the oxide, which could move that first error by 0.1 eV (6%) either way. Those are all in Si, SiGe, SiC or SiO₂, and no other material's, passivant's or step's energy was checked. r²SCAN's anharmonic X–H stretches were on average 2.6% from 12 measured ones, some of them on free surfaces. That failed our check, as it did no better between like cases than predicting no change. Against 10 measured levels of dangling bonds at Si and SiC under SiO₂, HSE06 was 0.58 eV off on average (28% of the gap). That failed our check, as it did no better between like cases than predicting no change. On Si its +1/0 levels were on average 0.31 eV too low (28%), and its 0/−1 levels 0.13 eV too high (12%). On SiC those of a C adatom over a second-layer C, which may not be the measured centre, were 2.01 eV too high (62%). Against 46 measured levels of main-group defects in bulk crystals, placed in the middle of such stacks' channels, HSE06 gave a value for 43, and was 0.13 eV off on average (7% of the gap). That missed our marks, but beat predicting no change between like cases. Against 24 measured levels of transition metals placed likewise, HSE06 was 0.18 eV off on average (13% of the gap). That passed our check. Against 9 measured levels in insulators, which are less surely assigned, HSE06 gave a value for 7, and was 0.54 eV off on average (8% of the insulator's calculated gap), mostly too low. That missed our marks, but beat predicting no change between like cases. Against 36 measured valence offsets at insulators, HSE06 was 0.73 eV off on average (36% of their size), mostly too low. That missed our marks, but beat predicting no change between like cases. HSE06's isotropic hyperfine couplings were a median of 22% from 9 measured ones. That missed our marks, but beat predicting no change between like cases. For Al₂O₃ on In₀.₅Ga₀.₅As(110), the HSE06 barrier for holes from In₀.₅Ga₀.₅As into amorphous Al₂O₃, as a mean over its interfaces, is 1.04 eV (39%) over one laboratory's measurement. For Al₂O₃ on In₀.₅Ga₀.₅As(110), the HSE06 barrier for electrons from the valence edge of In₀.₅Ga₀.₅As into amorphous Al₂O₃, as a mean over its interfaces, is 1.63 eV (48%) under the median of 2 laboratories' measurements. On Al₂O₃ on In₀.₅Ga₀.₅As(110): Its faces' As was allowed to bond to the film's metal but not to O, which sets a large dipole. Six As and two Ga atoms there are threefold. In HSE06 the film's bands, and probably its defects' levels with them, lie 1.5 eV lower against the channel than on a cation-terminated (001) face, and the barrier for electrons is 1.2 eV in place of 2.8. Measured barriers are nearer the latter."], "members": [{"member": "a dangling bond on As, backed by two Ga and one In, at H112, 0.6 Å into the In₀.₅Ga₀.₅As from interface 1, the upper (110) face of In₀.₅Ga₀.₅As under Al₂O₃", "note": "The stack was built round an H atom at this site, so a larger passivant may have less room than one that was there as the insulator grew. In HSE06 the passivant isn't only a cap, as it also bonds to other atoms: in charge 0, Al250. Such a charge's energies aren't those of one bond. In HSE06's charge −1 the passivant has left the defect's own atoms, and bonds to Al173 and Al250. In HSE06's charge −2 the passivant has left the defect's own atoms, and bonds to Al173 and Al250. Bare: In HSE06's charge 0 and −1 every held start rebonded, so that the defect left the site at which it was made, or spread into the glass. With the passivant: In HSE06's charge −1 and −2 every held start rebonded, so that the defect left the site at which it was made, or spread into the glass. A level to a charge that stayed includes that rearrangement, which needn't be undone when the carrier returns. With the passivant: In r²SCAN charge 0 lies 0.44 eV lower, by its relaxation alone, once the defect has moved to a site nearby, which isn't counted here.", "HSE06": 0.11, "HISS": 0.23, "TASK": -0.02, "r²SCAN": -0.07}, {"member": "a dangling bond on As, backed by two Ga and one In, at H120, 1.0 Å into the In₀.₅Ga₀.₅As from interface 2, the lower (110) face of In₀.₅Ga₀.₅As under Al₂O₃", "note": "In HSE06 these two charges are never the lowest together. The stack was built round an H atom at this site, so a larger passivant may have less room than one that was there as the insulator grew. In HSE06 the passivant isn't only a cap, as it also bonds to other atoms: in charge 0, −1 and −2, Ga8. Such a charge's energies aren't those of one bond.", "HSE06": 1.18, "HISS": 1.43, "TASK": 1.25, "r²SCAN": 0.96}], "agreement": {"margin": 0.05, "HISS against HSE06": {"on_each_member's_sign": {"agree": 2, "disagree": 0}, "on_each_pair's_order": {"agree": 1, "disagree": 0}, "mean_difference": 0.185, "mean_absolute_difference_as_percent_of_the_mean_size": 28.7, "mean_absolute_difference_in_changes_between_members_as_percent_of_their_mean_size": 12.1}, "TASK against HSE06": {"on_each_member's_sign": {"agree": 1, "disagree": 0, "too_close_to_tell": 1}, "on_each_pair's_order": {"agree": 1, "disagree": 0}, "mean_difference": -0.03, "mean_absolute_difference_as_percent_of_the_mean_size": 15.5, "mean_absolute_difference_in_changes_between_members_as_percent_of_their_mean_size": 18.7}, "r²SCAN against HSE06": {"on_each_member's_sign": {"agree": 1, "disagree": 1}, "on_each_pair's_order": {"agree": 1, "disagree": 0}, "mean_difference": -0.2, "mean_absolute_difference_as_percent_of_the_mean_size": 31.0, "mean_absolute_difference_in_changes_between_members_as_percent_of_their_mean_size": 3.7}}}]}